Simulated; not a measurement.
{"formula": "Bi4O5F2", "space_group": "P-1", "property": "electric field gradients and quadrupole couplings", "method": {"name": "r²SCAN", "program": "dft", "known_error": "In our tests on 74 crystals, 83 quadrupole couplings of various elements lay typically 10% from the measured ones, and within 25% four times in five, though small ones can be far off."}, "notes": ["The gradients are for atoms at rest. Vzz is the tensor's principal value of largest size. A coupling is the size of eQVzz/h, for the isotope's tabulated quadrupole moment Q (Stone, IAEA, INDC(NDS)-0833, 2021, and for Bi arXiv:2503.19488). A site's number counts its element's sites in the structure's order. The gradients are calculated with harder PAW data than usual, which can change the gradients at elements other than Bi by about a tenth.", "Spin–orbit coupling is left out, which can move the gradients at and beside Bi. In our tests it moved some heavy elements' by next to nothing, and Bi's in Bi₂Se₃ by over half.", "The remaining notes are on the crystal's structure and ground state.", "With spin–orbit coupling a gap in r²SCAN is usually too narrow, so it needn't be nearer the real one than the gap without."], "caution": "Some of these results are doubtful; see the notes after them.", "structure": {"cell": {"a": 5.459, "b": 5.768, "c": 7.121, "alpha": 109.94, "beta": 104.94, "gamma": 100.95}, "sites": [["Bi", "2i", 0.0893, 0.8445, 0.2367], ["Bi", "2i", 0.4618, 0.5796, 0.7796], ["O", "1a", 0, 0, 0], ["O", "2i", 0.2386, 0.191, 0.6328], ["O", "2i", 0.2495, 0.5142, 0.0063], ["F", "2i", 0.2629, 0.5419, 0.4017]], "relaxed_in": "r²SCAN", "starting_structure": "a calculated one from the Alexandria database"}, "values": {"sites": {"Bi1": {"Vzz_1e21_V_per_m2": 38.4, "asymmetry": 0.56, "Vzz_axis": "at 70° to its shortest bond (to O)", "isotope": "209Bi", "quadrupole_coupling_size_MHz": 391, "highest_NQR_line_MHz": 63.6}, "Bi2": {"Vzz_1e21_V_per_m2": -80.0, "asymmetry": 0.42, "Vzz_axis": "at 25° to its shortest bond (to O)", "isotope": "209Bi", "quadrupole_coupling_size_MHz": 816, "highest_NQR_line_MHz": 134}, "O1": {"Vzz_1e21_V_per_m2": 8.75, "asymmetry": 0.25, "isotope": "17O", "quadrupole_coupling_size_MHz": 5.41, "highest_NQR_line_MHz": 1.6}, "O2": {"Vzz_1e21_V_per_m2": 6.87, "asymmetry": 0.85, "isotope": "17O", "quadrupole_coupling_size_MHz": 4.25, "highest_NQR_line_MHz": 1.15}, "O3": {"Vzz_1e21_V_per_m2": -3.47, "asymmetry": 0.86, "isotope": "17O", "quadrupole_coupling_size_MHz": 2.15, "highest_NQR_line_MHz": 0.581}, "F": {"Vzz_1e21_V_per_m2": -4.69, "asymmetry": 0.97}}}, "ground_state": {"method": "r²SCAN", "program": "dft", "energy_above_hull_meV_per_atom": 95, "magnetic_order": "none"}, "notes_on_the_results": {"notes": ["By Löwdin's projections, Bi1's p orbital along the axis of Vzz holds 0.50 electrons, and the two across it 0.57 each on average; Bi2's p orbital along the axis of Vzz holds 0.72 electrons, and the two across it 0.49 each on average. These counts move charge from anions to cations, so they compare only between sites with like neighbours, and to about 0.03 electron. In our tests such counts followed large changes of a gradient, but not always those of about 10%.", "Where the asymmetry is near 1, Vzz's sign and axis say little.", "The remaining notes are on the crystal's structure and ground state.", "Another structure of this formula, one from the Materials Project in space group P2_1, lies 73 meV per atom below the crystal.", "Without spin–orbit coupling, a wide gap in r²SCAN of an oxide of Bi is typically within about 10% of the measured edge of absorption."]}, "run_times": {"this_property": ["r²SCAN single point with electric field gradients (11 atoms, 210 k-points, 800 eV cutoff): 19 s on 16 vCPUs (AMD EPYC).", "r²SCAN single point (11 atoms, 210 k-points): 12 s on 16 vCPUs (Intel Xeon).", "Together these used 8.3 vCPU-minutes."]}}